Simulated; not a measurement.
{"formula": "Co2TiAl", "space_group": "Fm-3m", "property": "surface energy and work function", "of": {"face": "(1 1 0)", "termination": "Co2TiAl, with Co2TiAl at 2.08 Å beneath it as cut"}, "method": {"name": "r²SCAN on a slab", "program": "dft", "known_error": "In our r²SCAN tests on four faces of Fe and Ni, work functions were 0.25 to 1.0 eV too low, and Fe's mean surface energy matched measurement; other magnets' are untested."}, "notes": ["Those differ slightly, which adds to the error of any difference between the runs, and can by itself fail a check.", "The slab was started in the crystal's magnetic order, and no other was tried at the face.", "The surface stress is rough: in our test on one face of a metal, it went from 0.8 to 1.9 N/m with the mesh and the thickness.", "The moments are sizes, for each element's outermost atoms, however deep those lie. Each is within a sphere whose radius is about 0.4 of its atom's shortest bond, so a change in that bond at the face changes the value by that alone.", "The cut breaks 16.9 Co–Al (2.52 Å), 16.9 Co–Co (2.94 Å), 16.9 Co–Ti (2.52 Å) and 16.9 Ti–Al (2.94 Å) bonds per nm², for the two new faces together.", "The slab is bare and stoichiometric. A learned potential (PET-OMat) chose its cut and starting positions, from which r²SCAN relaxed it. A reconstruction may have been missed, and no other thickness was tried.", "The remaining notes are on the crystal's structure and ground state.", "r²SCAN can give a metal moments that are too large, or that the real one lacks, and can choose the wrong order."], "caution": "The crystal's structure or ground state is in some doubt; see the notes after the results.", "structure": {"cell": {"a": 5.82}, "sites": [["Co", "8c", 0.25, 0.25, 0.25], ["Ti", "4a", 0, 0, 0], ["Al", "4b", 0.5, 0.5, 0.5]], "relaxed_in": "r²SCAN", "starting_structure": "a calculated one from the Materials Project", "slab": {"atoms": 24, "thickness_A": 12.5, "surface_cell": {"a": 4.16, "b": 5.69, "gamma": 90.0}}}, "values": {"surface_energy_J_per_m2": 2.54, "work_function_eV": 4.51, "tensile_surface_stress_averaged_over_directions_N_per_m": 1.9, "outer_atoms_move_out_from_slab_middle_A": {"Co": -0.09, "Ti": -0.03, "Al": 0.04}, "moment_within_spheres_of_topmost_atoms_μB": {"Co": 1.27}, "their_moment_within_spheres_in_the_crystal_μB": {"Co": 1.11}}, "ground_state": {"method": "r²SCAN", "program": "dft", "energy_above_hull_meV_per_atom": 0, "magnetic_order": "antiferromagnetic"}, "notes_on_the_results": {"notes": ["The remaining notes are on the crystal's structure and ground state.", "In its magnetic order, a distortion strains the crystal by up to 2.2%, which is averaged out in the structure that is given."]}, "run_times": {"this_property": ["The learned potential PET-OMat, first guess at the structure, which DFT may not use (8 atoms): 9 s on 4 vCPUs (AMD EPYC).", "The learned potential PET-OMat, screening and relaxations of candidate slabs, 3 runs (at most 96 atoms): from 35 s (1 face) to 88 s (7 faces) on 16 vCPUs (AMD EPYC), summing to 2.8 min.", "r²SCAN relaxation in a fixed cell, 4 runs (spin-polarised, cell with vacuum): from 24 s (16 atoms, 81 k-points, 5 steps) to 2.3 min (32 atoms, 54 k-points, 6 steps) on 16 vCPUs (AMD EPYC), summing to 4.6 min.", "r²SCAN single point, 11 runs (spin-polarised): from 13 s (8 atoms, 2,028 k-points) to 5.4 min (32 atoms, 104 k-points, cell with vacuum) on 16 vCPUs, summing to 18 min.", "r²SCAN relaxation in a fixed cell (64 atoms, 27 k-points, spin-polarised, cell with vacuum, 5 steps): 33 min on 16 vCPUs (AMD EPYC).", "r²SCAN relaxation in a fixed cell (32 atoms, 54 k-points, spin-polarised, cell with vacuum, 5 steps): 32 min on 32 vCPUs (AMD EPYC).", "r²SCAN relaxation in a fixed cell, with its SCF unconverged (32 atoms, 54 k-points, spin-polarised, cell with vacuum): 14 min on 16 vCPUs (AMD EPYC).", "Together these used 36 vCPU-hours.", "These runs were for 6 cuts of its faces together."]}}